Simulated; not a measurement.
{"material": "amorphous Fe₅₁B₃₂Co₁₇", "nominal_atomic_percent": {"B": 32.0, "Co": 17.0, "Fe": 51.0}, "how_its_cells_were_made": "The learned potential PET-OMat-S 1.0 cooled 4 melts of about 100 atoms (starting temperature 2500 to 2700 K) at 70 to 74 K/ps, with its pressure corrected to DFT's, to 45% of their starting temperature, and then to 300 K in a few ps. VASP, in r²SCAN at one k-point, with collinear spin from a ferromagnetic start, then relaxed each glass's atoms and volume at 0 K. So fast a quench leaves more disorder than a real glass has, and the composition may really crystallise or unmix.", "cell": "Number 2 of 4. One cell's values scatter about the glass's.", "atoms_in_the_cell": {"B": 33, "Co": 17, "Fe": 52}, "structure": {"method": "A learned potential's quench, relaxed in r²SCAN by VASP.", "cubic_cell_side_angstrom": 9.88, "positions_angstrom": {"B": [[0.01, 9.69, 5.59], [2.03, 2.49, 5.58], [6.62, 9.42, 6.04], [4.0, 1.46, 0.51], [0.78, 0.92, 9.59], [7.78, 2.52, 1.48], [9.67, 5.6, 4.97], [4.41, 6.32, 6.69], [7.83, 2.32, 4.72], [1.68, 6.68, 8.17], [3.28, 3.92, 3.61], [2.53, 9.58, 7.4], [7.8, 9.66, 9.76], [7.47, 4.0, 7.26], [2.57, 6.39, 6.57], [4.78, 1.18, 8.61], [8.64, 1.6, 3.22], [4.52, 3.9, 7.29], [3.04, 4.6, 0.12], [0.64, 2.66, 9.27], [0.56, 3.24, 6.3], [1.53, 8.59, 4.6], [1.82, 8.25, 0.88], [6.36, 8.77, 2.84], [8.5, 8.01, 0.09], [7.42, 8.01, 8.57], [5.11, 3.96, 3.87], [8.26, 5.75, 1.94], [8.0, 5.12, 8.52], [0.79, 3.73, 2.22], [5.1, 7.65, 3.7], [3.41, 1.54, 2.24], [6.98, 4.02, 4.15]], "Co": [[1.56, 8.81, 8.95], [0.21, 6.78, 0.76], [3.44, 5.34, 8.16], [0.02, 1.79, 4.94], [8.65, 3.91, 5.6], [5.93, 5.19, 7.88], [6.6, 0.01, 8.09], [6.23, 2.47, 7.89], [0.8, 5.35, 6.73], [2.71, 1.23, 8.77], [3.42, 7.8, 7.73], [2.73, 6.72, 0.11], [7.96, 5.75, 3.96], [9.81, 9.34, 0.9], [8.32, 8.52, 6.56], [1.17, 4.94, 9.3], [1.68, 6.43, 4.73]], "Fe": [[6.2, 1.4, 0.31], [8.45, 7.89, 2.4], [0.21, 5.69, 2.86], [5.98, 3.65, 5.81], [9.29, 9.38, 8.36], [9.36, 6.76, 8.36], [6.97, 7.81, 4.62], [5.2, 9.55, 4.45], [4.1, 5.83, 3.3], [8.85, 3.58, 3.15], [4.0, 7.84, 1.76], [4.89, 5.38, 0.66], [2.34, 5.05, 2.01], [5.68, 5.87, 5.05], [6.1, 1.42, 5.7], [0.78, 1.26, 7.38], [9.14, 4.19, 0.67], [2.21, 0.44, 5.53], [4.09, 9.25, 9.61], [3.86, 2.09, 6.69], [6.37, 8.58, 0.74], [1.64, 7.67, 2.73], [1.83, 2.17, 3.27], [6.29, 6.67, 2.37], [2.99, 9.67, 3.44], [5.98, 7.65, 6.86], [8.27, 1.41, 6.71], [6.69, 4.32, 2.11], [4.07, 2.03, 4.26], [4.99, 0.35, 2.07], [3.6, 7.77, 5.17], [6.42, 2.14, 3.23], [3.44, 4.65, 5.57], [4.35, 3.22, 9.21], [2.17, 2.81, 0.74], [7.4, 6.27, 0.16], [6.91, 3.75, 9.7], [9.34, 3.68, 7.99], [1.24, 4.11, 4.43], [7.75, 0.36, 1.9], [8.57, 1.71, 9.37], [0.03, 1.89, 1.54], [7.97, 6.06, 6.49], [2.14, 3.38, 7.72], [9.48, 7.69, 4.6], [2.2, 0.29, 1.21], [1.13, 8.14, 6.62], [4.37, 3.31, 1.86], [5.26, 7.16, 9.04], [4.55, 9.74, 6.88], [7.94, 0.06, 4.4], [0.34, 9.87, 3.3]]}}, "density": {"method": "The volume that VASP's r²SCAN gave after the learned potential's quench.", "known_error": "Against 31 measured amorphous metals it was 3% high on average, and its root-mean-square error in a change was 9%.", "g_per_cm3": 7.34}}